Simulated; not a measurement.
{"formula": "Mn3RhS6", "space_group": "R-3", "property": "magnetic moments under pressure", "method": {"name": "r²SCAN, from cells of slightly less and more volume with the shape and atoms relaxed, at 0 K", "program": "dft", "known_error": "In our tests of r²SCAN on three strongly magnetic metals, the net moment's fall with pressure was within 12% of the measured one in two of them, but three times too small in YFe₂, and in 29 crystals whose d ln m/d ln V was 1 or more, another meta-GGA found no magnetic order in half, and typically differed by a factor of two in the rest."}, "notes": ["The remaining notes are on the crystal's structure and ground state.", "Without a U, r²SCAN can turn an insulating sulfide or selenide with moments into a metal, as r²SCAN did GaV₄S₈ in our tests, though most such metals had no gap in HSE06 either.", "r²SCAN can give a metal moments that are too large, or that the real one lacks, and can choose the wrong order."], "caution": "The crystal's structure or ground state is in some doubt; see the notes after the results.", "structure": {"cell": {"a": 6.02, "c": 16.695}, "sites": [["Mn", "3a", 0, 0, 0], ["Mn", "6c", 0, 0, 0.3256], ["Rh", "3b", 0, 0, 0.5], ["S", "18f", -0.0129, 0.3363, 0.7473]], "relaxed_in": "r²SCAN", "starting_structure": "a calculated one from the Alexandria database"}, "values": {"log_moment_slope_with_log_volume": 0.51, "hydrostatic_bulk_modulus_GPa": 64.9}, "ground_state": {"method": "r²SCAN", "program": "dft", "energy_above_hull_meV_per_atom": 85, "magnetic_order": "antiferromagnetic", "kind_of_order_is_decided_in_this_method": false}, "notes_on_the_results": {"notes": ["With 2% less and more volume (steps of 0.02 in ln V), and the shape and atoms relaxed, in the same magnetic order, the pressure changes by +1.33 and −1.26 GPa, which is a bulk modulus of 64.9 GPa. Each 1% of volume changes a by 0.33% and c by 0.33%.", "The integral of the spin density's size, which is 1.23 μB per atom, changes by −1.04% when squeezed and by +0.99% when stretched, so d ln m/d ln V is 0.51.", "The remaining notes are on the crystal's structure and ground state.", "The magnetic order is undecided, since the lowest states are too close to rank with confidence.", "In its magnetic order, a distortion strains the crystal by up to 1.5%, which is averaged out in the structure that is given."]}, "run_times": {"this_property": ["r²SCAN relaxation in a fixed cell, 9 runs (20 atoms, 288 k-points, spin-polarised): from 89 s (2 steps) to 3.9 min (4 steps) on 16 vCPUs (AMD EPYC), summing to 24 min."]}}